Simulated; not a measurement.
{"formula": "La2Cu6P3", "space_group": "P-62m", "property": "relaxed structure and formation energy", "method": {"name": "r²SCAN", "program": "dft", "known_error": "On compounds other than oxides and halides in our tests, it missed measured formation enthalpies by 0.06 eV per atom and volumes by 1.6% on average. Its competing phases and elements may have used any of our builds. Put on one zero, their energies agreed within 0.13 meV per atom in nine of ten, but about one magnetic run in fifty ended in another state."}, "notes": ["A learned potential took the relaxation's first steps, and DFT finished it. No distortion of lower symmetry was looked for, except any that an order of spins or orbitals brings, so the crystal may be unstable against one.", "The hull is built from a list of measured and predicted phases of these elements, in the same method. Most of those were relaxed by a learned potential and then loosely by DFT, which in a few left the potential's cell as it was.", "In our tests the cohesive energies of 22 transition metals missed by 0.4 eV per atom on average, and a compound carries its elements' errors in proportion.", "The states at the Fermi level are averaged over about 0.1 eV.", "A label such as Cu1 counts that element's sites, in the structure's order.", "The formation energy is relative to double hcp La, fcc Cu and black P (measured enthalpies usually start from red P or else from white P, which lies higher).", "Our list of phases has no other structure of this formula, so none was compared."], "structure": {"cell": {"a": 7.225, "c": 3.995}, "sites": [["La", "2c", "1/3", "2/3", 0], ["Cu", "3f", 0.1939, 0, 0], ["Cu", "3g", 0.7204, 0, 0.5], ["P", "3g", 0.3613, 0, 0.5]], "relaxed_in": "r²SCAN", "before_relaxation": {"source": "a calculated one from the Alexandria database", "space_group": "P-62m", "cell": {"a": 7.257, "c": 3.998}, "sites": [["La", "2c", "1/3", "2/3", 0], ["Cu", "3f", 0.1953, 0, 0], ["Cu", "3g", 0.7166, 0, 0.5], ["P", "3g", 0.3652, 0, 0.5]]}}, "values": {"formation_energy_eV_per_atom": -0.656, "energy_above_hull_meV_per_atom": 60, "cohesive_energy_eV_per_atom": 4.42, "band_gap_eV": 0.0, "states_at_fermi_level_per_eV_per_atom": 0.45, "unenhanced_sommerfeld_coefficient_mJ_per_K2_per_mol_of_atoms": 1.05, "density_g_per_cm3": 6.91, "volume_Å3_per_atom": 16.42, "magnetic_order": "none", "dimensions_of_bonding": 3, "is_polar": false, "nearest_neighbours_Å": {"Cu–P": 2.34, "La–Cu": 3.04}, "neighbours": {"La": "9 Cu (3 at 3.04 and 6 at 3.30 Å), 6 P at 3.06 Å and 2 La at 4.00 Å [LaP₆ trigonal prism]", "Cu1": "2 P at 2.34 Å, 6 Cu (2 at 2.43 and 4 at 2.68 Å) and 2 La at 3.04 Å", "Cu2": "3 P (2 at 2.37 and 1 at 2.59 Å), 4 Cu at 2.68 Å and 4 La at 3.30 Å", "P": "5 Cu (2 at 2.34, 2 at 2.37 and 1 at 2.59 Å) and 4 La at 3.06 Å"}, "lowest_mixture_of_other_formulas": [{"formula": "LaCu4P2", "space_group": "Pnnm", "share_of_atoms": 0.636, "formation_energy_eV_per_atom": -0.604, "structure_is_from": "the Materials Project"}, {"formula": "LaP", "space_group": "Fm-3m", "share_of_atoms": 0.182, "formation_energy_eV_per_atom": -1.823, "structure_is_from": "the Materials Project"}, {"formula": "Cu", "share_of_atoms": 0.182}], "energy_above_that_mixture_meV_per_atom": 60}, "notes_on_the_results": {"notes": ["Through its 6 P, La shares faces with 2 La, edges with 3 La and 9 Cu, and corners with 6 La (La–P–La 142°) and 12 Cu. Through its 2 P, Cu1 shares edges with 2 La, and corners with 4 La and 8 Cu (Cu–P–Cu 70 to 121°). Through its 3 P, Cu2 shares edges with 4 La, and corners with 4 La and 12 Cu (Cu–P–Cu 70 to 132°).", "The relaxed crystal is itself among the listed phases, one from Alexandria.", "No lower state came from starting with parallel or opposed spins."]}, "run_times": {"relaxation_and_ground_state": ["The learned potential PET-MAD, first guess at the structure, which DFT may not use (11 atoms): 11 s on 4 vCPUs (AMD EPYC).", "r²SCAN single point, 9 runs (11 atoms): from 11 s (225 k-points, light settings) to 29 s (637 k-points) on 4 vCPUs (AMD EPYC), summing to 2.7 min.", "r²SCAN single point, 3 runs (22 atoms, spin-polarised, light settings): from 8 s (5×5×5 k-mesh) to 37 s (162 k-points) on 16 vCPUs (AMD EPYC), summing to 62 s.", "r²SCAN relaxation (11 atoms, 270 k-points, 6 steps): 15 s on 16 vCPUs (AMD EPYC).", "r²SCAN single point with band energies (11 atoms, 360 k-points, bands at 128 k-points): 14 s on 16 vCPUs (AMD EPYC).", "Together these used 36 vCPU-minutes."]}}